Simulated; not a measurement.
{"formula": "Rh2CoGa", "space_group": "Fm-3m", "property": "band gap", "method": {"name": "HSE06, without phonons or spin–orbit coupling", "program": "dft", "known_error": "In our tests HSE06 closed several narrow gaps, of up to 0.3 eV, and an optical one of 0.75 eV. A zero can also be false where the real crystal has a lower symmetry."}, "notes": ["The remaining notes are on the crystal's structure and ground state.", "r²SCAN puts the magnetic metals Cr, Fe and Co too low in energy beside many of their compounds, so one that has been made can seem unstable, most of all where that element is among its competing phases.", "r²SCAN can give a metal moments that are too large, or that the real one lacks, and can choose the wrong order."], "structure": {"cell": {"a": 5.94}, "sites": [["Rh", "8c", 0.25, 0.25, 0.25], ["Co", "4a", 0, 0, 0], ["Ga", "4b", 0.5, 0.5, 0.5]], "relaxed_in": "r²SCAN", "starting_structure": "a calculated one from the Alexandria database"}, "values": {"band_gap_eV": 0.0}, "ground_state": {"method": "r²SCAN", "program": "dft", "energy_above_hull_meV_per_atom": 24, "band_gap_eV": 0.0, "magnetic_order": "ferromagnetic"}, "notes_on_the_results": {"notes": ["Neither spin has a gap at the Fermi level in HSE06."]}, "run_times": {"this_property": ["HSE06 single point with band energies (4 atoms, 7×7×7 k-mesh, bands at 10 k-points, spin-polarised): 25 s on 16 vCPUs (AMD EPYC).", "HSE06 single point (4 atoms, 7×7×7 k-mesh, spin-polarised): 16 s on 16 vCPUs (AMD EPYC).", "Together these used 11 vCPU-minutes."]}}